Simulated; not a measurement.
{"formula": "SrTa2O6", "space_group": "Pnma", "property": "a U for most anions' p and metals' d shells, and the gap", "method": {"name": "ACBN0, starting from the crystal as relaxed in r²SCAN", "program": "Octopus 16.4; Quantum ESPRESSO 7.5", "run_in": "PBEsol+U by ACBN0", "as_run": ["Octopus calculated a U, less its J, for each shell below, from its own orbitals and occupations by ACBN0, self-consistently in PBEsol, without spin or spin–orbit coupling and with no atom moved."], "by_quantity": ["band gap: PBEsol with ACBN0's U's"], "in_general": "ACBN0 gives most anions' p shells and most metals' filled or filling d shells a U, from their Hartree–Fock energy, self-consistently in PBEsol without spin–orbit coupling. Its orbitals aren't orthogonalised, which can change gaps by 1 eV. A magnet starts from its ground state's order, and its orbitals' states aren't searched. On 67 crystals, four magnetic, our tests missed measured gaps by 0.5 eV on average, and by up to 2.4. Octopus calculates the U's and the bands, and Quantum ESPRESSO checks the gap with the same U's. Our own scripts read the gaps from them."}, "notes": ["Octopus calculated a U, less its J, for each shell below, from its own orbitals and occupations by ACBN0, self-consistently in PBEsol, without spin or spin–orbit coupling and with no atom moved.", "The band edges were sought on the k-mesh, and at the ground state's own edges and nearest valleys."], "structure": {"cell": {"a": 11.044, "b": 7.638, "c": 5.625}, "sites": [["Sr", "4c", 0.0394, 0.25, 0.0378], ["Ta", "8d", 0.1426, 0.5043, 0.5354], ["O", "4c", 0.1461, 0.25, 0.4695], ["O", "4c", 0.3702, 0.25, 0.1384], ["O", "8d", 0.0242, 0.5337, 0.2819], ["O", "8d", 0.2134, 0.0489, 0.859]], "relaxed_in": "r²SCAN", "starting_structure": "a measured one from the Crystallography Open Database"}, "values": {"band_gap_by_ACBN0_in_eV": 5.02, "mean_U_of_the_most_electronegative_anion's_p_shell_by_ACBN0_in_eV": 8.2}, "notes_on_the_results": {"notes": ["Hubbard U: Ta 5d 0.86, O1 2p 8.37, O2 2p 8.33, O3 2p 7.98 and O4 2p 8.34 eV. No other shell gets one. A state counts towards a U by its share on that shell, so the U is smaller, often by half, where the shell's band mixes with another.", "Band gap: those U's give 5.02 eV (Quantum ESPRESSO, which checks it, gives 5.05 eV). It is direct. In plain PBEsol, on the same structure, the gap is 3.33 eV."]}, "run_times": {"this_calculation": ["Octopus, PBEsol ACBN0 self-consistent DFT+U ground state with a second run without U (36 atoms, 16 k-points, 34×46×66 real-space grid): 4.6 h on 32 vCPUs (Intel Xeon)."]}}